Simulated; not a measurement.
{"series": "on hydroxylated β-Ga₂O₃(010), with 5.8 terminal OH and 5.8 bridging OH per nm²: a precursor of Ga binds at O–H and loses Me as CH₄", "what_changes": "the rest of the precursor", "about": "These values are gathered from the members' own records, and the series may have further members that aren't given here. A pair of members is compared in the methods that have both. The methods disagree on it if two put it in opposite orders, each by more than any stated margin, and it's otherwise too close to tell if one is within that margin. Signs are counted likewise. A percentage is null where the mean size is within the margin. Agreement between methods doesn't show that they're right.", "quantities": [{"quantity": "the barrier from the lowest earlier minimum on the surface to the saddle, in eV", "methods_and_checks": ["Plane-wave PAW DFT on slabs in the DFT code, with no zero-point terms. A learned potential proposed the structures, r²SCAN+rVV10 converged them, and any other method is a single point on those. This sort of step missed our check against measurements. Against 4 measured apparent activation energies, of silanes with silica's OH and of water with Al–CH₃, with zero-point terms added, r²SCAN+rVV10 was off by 0.27 eV on average (31% of their mean size), and too low in 2. On the same structures the error was 0.26 eV (30%) in HSE06-D3(BJ), 0.28 eV (33%) in rev-vdW-DF2, 0.48 eV (56%) in RPBE. Of 5 differences over 0.3 eV between those cases, r²SCAN+rVV10 had the right sign in 3, and was off by 0.45 eV (55%) on average. One reference was measured in supercritical CO₂, and one is our slope through two measured rates. No barrier of a metal precursor, or on a nitride, was checked. As a rough test of energies, one molecule's ligand exchanges in r²SCAN+rVV10 released this share of a whole cycle's measured heat, which includes the film's condensation: 72% for Al₂O₃. RPBE has no dispersion term, so can put a state that dispersion binds, as it does a large adsorbed molecule, far too high. The methods' agreement is therefore also counted without it."], "members": [{"member": "GaMe₂(OiPr) monomer", "note": "Its own record lists a doubt.", "r²SCAN+rVV10": 1.29, "HSE06-D3(BJ)": 1.44, "rev-vdW-DF2": 1.39, "RPBE": 1.76, "ωB97M-V": 1.44}, {"member": "GaMe₂Cl monomer", "note": "Its own record lists a doubt.", "r²SCAN+rVV10": 1.28, "HSE06-D3(BJ)": 1.38, "rev-vdW-DF2": 1.27, "RPBE": 1.47, "ωB97M-V": 1.49}, {"member": "GaMe₃", "r²SCAN+rVV10": 0.77, "HSE06-D3(BJ)": 0.84, "rev-vdW-DF2": 0.74, "RPBE": 0.88, "ωB97M-V": 0.95}], "agreement": {"margin": 0.03, "all methods but RPBE": {"on_each_member's_sign": {"agree": 3, "disagree": 0}, "on_each_pair's_order": {"agree": 2, "disagree": 1}}, "all methods": {"on_each_member's_sign": {"agree": 3, "disagree": 0}, "on_each_pair's_order": {"agree": 2, "disagree": 1}}, "HSE06-D3(BJ) against r²SCAN+rVV10": {"on_each_member's_sign": {"agree": 3, "disagree": 0}, "on_each_pair's_order": {"agree": 2, "disagree": 0, "too_close_to_tell": 1}, "mean_difference": 0.107, "mean_absolute_difference_as_percent_of_the_mean_size": 9.6, "mean_absolute_difference_in_changes_between_members_as_percent_of_their_mean_size": 15.4}, "rev-vdW-DF2 against r²SCAN+rVV10": {"on_each_member's_sign": {"agree": 3, "disagree": 0}, "on_each_pair's_order": {"agree": 2, "disagree": 0, "too_close_to_tell": 1}, "mean_difference": 0.02, "mean_absolute_difference_as_percent_of_the_mean_size": 4.2, "mean_absolute_difference_in_changes_between_members_as_percent_of_their_mean_size": 25.0}, "ωB97M-V against r²SCAN+rVV10": {"on_each_member's_sign": {"agree": 3, "disagree": 0}, "on_each_pair's_order": {"agree": 2, "disagree": 0, "too_close_to_tell": 1}, "mean_difference": 0.18, "mean_absolute_difference_as_percent_of_the_mean_size": 16.2, "mean_absolute_difference_in_changes_between_members_as_percent_of_their_mean_size": 11.5}, "RPBE against r²SCAN+rVV10": {"on_each_member's_sign": {"agree": 3, "disagree": 0}, "on_each_pair's_order": {"agree": 2, "disagree": 0, "too_close_to_tell": 1}, "mean_difference": 0.257, "mean_absolute_difference_as_percent_of_the_mean_size": 23.1, "mean_absolute_difference_in_changes_between_members_as_percent_of_their_mean_size": 69.2}}}, {"quantity": "the largest rise on the whole way from the reactants to the products, any desorption included, in eV", "methods_and_checks": ["Plane-wave PAW DFT on slabs in the DFT code, with no zero-point terms. A learned potential proposed the structures, r²SCAN+rVV10 converged them, and any other method is a single point on those. This sort of step missed our check against measurements. Against 4 measured apparent activation energies, of silanes with silica's OH and of water with Al–CH₃, with zero-point terms added, r²SCAN+rVV10 was off by 0.27 eV on average (31% of their mean size), and too low in 2. On the same structures the error was 0.26 eV (30%) in HSE06-D3(BJ), 0.28 eV (33%) in rev-vdW-DF2, 0.48 eV (56%) in RPBE. Of 5 differences over 0.3 eV between those cases, r²SCAN+rVV10 had the right sign in 3, and was off by 0.45 eV (55%) on average. One reference was measured in supercritical CO₂, and one is our slope through two measured rates. No barrier of a metal precursor, or on a nitride, was checked. As a rough test of energies, one molecule's ligand exchanges in r²SCAN+rVV10 released this share of a whole cycle's measured heat, which includes the film's condensation: 72% for Al₂O₃. RPBE has no dispersion term, so can put a state that dispersion binds, as it does a large adsorbed molecule, far too high. The methods' agreement is therefore also counted without it."], "members": [{"member": "GaMe₂(OiPr) monomer", "note": "Its own record lists a doubt.", "r²SCAN+rVV10": 1.29, "HSE06-D3(BJ)": 1.44, "rev-vdW-DF2": 1.39, "RPBE": 1.81, "ωB97M-V": 1.44}, {"member": "GaMe₂Cl monomer", "note": "Its own record lists a doubt.", "r²SCAN+rVV10": 1.28, "HSE06-D3(BJ)": 1.38, "rev-vdW-DF2": 1.27, "RPBE": 1.47, "ωB97M-V": 1.49}, {"member": "GaMe₃", "r²SCAN+rVV10": 0.77, "HSE06-D3(BJ)": 0.84, "rev-vdW-DF2": 0.74, "RPBE": 0.99, "ωB97M-V": 0.95}], "agreement": {"margin": 0.03, "all methods but RPBE": {"on_each_member's_sign": {"agree": 3, "disagree": 0}, "on_each_pair's_order": {"agree": 2, "disagree": 1}}, "all methods": {"on_each_member's_sign": {"agree": 3, "disagree": 0}, "on_each_pair's_order": {"agree": 2, "disagree": 1}}, "HSE06-D3(BJ) against r²SCAN+rVV10": {"on_each_member's_sign": {"agree": 3, "disagree": 0}, "on_each_pair's_order": {"agree": 2, "disagree": 0, "too_close_to_tell": 1}, "mean_difference": 0.107, "mean_absolute_difference_as_percent_of_the_mean_size": 9.6, "mean_absolute_difference_in_changes_between_members_as_percent_of_their_mean_size": 15.4}, "rev-vdW-DF2 against r²SCAN+rVV10": {"on_each_member's_sign": {"agree": 3, "disagree": 0}, "on_each_pair's_order": {"agree": 2, "disagree": 0, "too_close_to_tell": 1}, "mean_difference": 0.02, "mean_absolute_difference_as_percent_of_the_mean_size": 4.2, "mean_absolute_difference_in_changes_between_members_as_percent_of_their_mean_size": 25.0}, "ωB97M-V against r²SCAN+rVV10": {"on_each_member's_sign": {"agree": 3, "disagree": 0}, "on_each_pair's_order": {"agree": 2, "disagree": 0, "too_close_to_tell": 1}, "mean_difference": 0.18, "mean_absolute_difference_as_percent_of_the_mean_size": 16.2, "mean_absolute_difference_in_changes_between_members_as_percent_of_their_mean_size": 11.5}, "RPBE against r²SCAN+rVV10": {"on_each_member's_sign": {"agree": 3, "disagree": 0}, "on_each_pair's_order": {"agree": 2, "disagree": 0, "too_close_to_tell": 1}, "mean_difference": 0.31, "mean_absolute_difference_as_percent_of_the_mean_size": 27.8, "mean_absolute_difference_in_changes_between_members_as_percent_of_their_mean_size": 63.5}}}, {"quantity": "the saddle's energy from the gas, in eV", "methods_and_checks": ["Plane-wave PAW DFT on slabs in the DFT code, with no zero-point terms. A learned potential proposed the structures, r²SCAN+rVV10 converged them, and any other method is a single point on those. This sort of step missed our check against measurements. Against 4 measured apparent activation energies, of silanes with silica's OH and of water with Al–CH₃, with zero-point terms added, r²SCAN+rVV10 was off by 0.27 eV on average (31% of their mean size), and too low in 2. On the same structures the error was 0.26 eV (30%) in HSE06-D3(BJ), 0.28 eV (33%) in rev-vdW-DF2, 0.48 eV (56%) in RPBE. Of 5 differences over 0.3 eV between those cases, r²SCAN+rVV10 had the right sign in 3, and was off by 0.45 eV (55%) on average. One reference was measured in supercritical CO₂, and one is our slope through two measured rates. No barrier of a metal precursor, or on a nitride, was checked. As a rough test of energies, one molecule's ligand exchanges in r²SCAN+rVV10 released this share of a whole cycle's measured heat, which includes the film's condensation: 72% for Al₂O₃. RPBE has no dispersion term, so can put a state that dispersion binds, as it does a large adsorbed molecule, far too high. The methods' agreement is therefore also counted without it."], "members": [{"member": "GaMe₂(OiPr) monomer", "note": "Its own record lists a doubt.", "r²SCAN+rVV10": -0.74, "HSE06-D3(BJ)": -0.5, "rev-vdW-DF2": -0.23, "RPBE": 1.81, "ωB97M-V": -0.6}, {"member": "GaMe₂Cl monomer", "note": "Its own record lists a doubt.", "r²SCAN+rVV10": -0.36, "HSE06-D3(BJ)": -0.22, "rev-vdW-DF2": -0.08, "RPBE": 1.21, "ωB97M-V": -0.13}, {"member": "GaMe₃", "r²SCAN+rVV10": -0.34, "HSE06-D3(BJ)": -0.24, "rev-vdW-DF2": -0.13, "RPBE": 0.99, "ωB97M-V": -0.13}], "agreement": {"margin": 0.03, "all methods but RPBE": {"on_each_member's_sign": {"agree": 3, "disagree": 0}, "on_each_pair's_order": {"agree": 2, "disagree": 0, "too_close_to_tell": 1}}, "all methods": {"on_each_member's_sign": {"agree": 0, "disagree": 3}, "on_each_pair's_order": {"agree": 0, "disagree": 2, "too_close_to_tell": 1}}, "HSE06-D3(BJ) against r²SCAN+rVV10": {"on_each_member's_sign": {"agree": 3, "disagree": 0}, "on_each_pair's_order": {"agree": 2, "disagree": 0, "too_close_to_tell": 1}, "mean_difference": 0.16, "mean_absolute_difference_as_percent_of_the_mean_size": 33.3, "mean_absolute_difference_in_changes_between_members_as_percent_of_their_mean_size": 35.0}, "rev-vdW-DF2 against r²SCAN+rVV10": {"on_each_member's_sign": {"agree": 3, "disagree": 0}, "on_each_pair's_order": {"agree": 2, "disagree": 0, "too_close_to_tell": 1}, "mean_difference": 0.333, "mean_absolute_difference_as_percent_of_the_mean_size": 69.4, "mean_absolute_difference_in_changes_between_members_as_percent_of_their_mean_size": 75.0}, "ωB97M-V against r²SCAN+rVV10": {"on_each_member's_sign": {"agree": 3, "disagree": 0}, "on_each_pair's_order": {"agree": 2, "disagree": 0, "too_close_to_tell": 1}, "mean_difference": 0.193, "mean_absolute_difference_as_percent_of_the_mean_size": 40.3, "mean_absolute_difference_in_changes_between_members_as_percent_of_their_mean_size": 22.5}, "RPBE against r²SCAN+rVV10": {"on_each_member's_sign": {"agree": 0, "disagree": 3}, "on_each_pair's_order": {"agree": 0, "disagree": 2, "too_close_to_tell": 1}, "mean_difference": 1.82, "mean_absolute_difference_as_percent_of_the_mean_size": 378.5, "mean_absolute_difference_in_changes_between_members_as_percent_of_their_mean_size": 305.0}}}, {"quantity": "the adsorption energy, in eV", "methods_and_checks": ["Plane-wave PAW DFT on slabs in the DFT code, with no zero-point terms. A learned potential proposed the structures, r²SCAN+rVV10 converged them, and any other method is a single point on those. This sort of step missed our check against measurements. Against 4 measured apparent activation energies, of silanes with silica's OH and of water with Al–CH₃, with zero-point terms added, r²SCAN+rVV10 was off by 0.27 eV on average (31% of their mean size), and too low in 2. On the same structures the error was 0.26 eV (30%) in HSE06-D3(BJ), 0.28 eV (33%) in rev-vdW-DF2, 0.48 eV (56%) in RPBE. Of 5 differences over 0.3 eV between those cases, r²SCAN+rVV10 had the right sign in 3, and was off by 0.45 eV (55%) on average. One reference was measured in supercritical CO₂, and one is our slope through two measured rates. No barrier of a metal precursor, or on a nitride, was checked. As a rough test of energies, one molecule's ligand exchanges in r²SCAN+rVV10 released this share of a whole cycle's measured heat, which includes the film's condensation: 72% for Al₂O₃. RPBE has no dispersion term, so can put a state that dispersion binds, as it does a large adsorbed molecule, far too high. The methods' agreement is therefore also counted without it."], "members": [{"member": "GaMe₂(OiPr) monomer", "note": "Its own record lists a doubt.", "r²SCAN+rVV10": -2.03, "HSE06-D3(BJ)": -1.95, "rev-vdW-DF2": -1.61, "RPBE": 0.05, "ωB97M-V": -2.03}, {"member": "GaMe₂Cl monomer", "note": "Its own record lists a doubt.", "r²SCAN+rVV10": -1.64, "HSE06-D3(BJ)": -1.6, "rev-vdW-DF2": -1.35, "RPBE": -0.26, "ωB97M-V": -1.62}, {"member": "GaMe₃", "r²SCAN+rVV10": -1.11, "HSE06-D3(BJ)": -1.08, "rev-vdW-DF2": -0.87, "RPBE": 0.11, "ωB97M-V": -1.08}], "agreement": {"margin": 0.03, "all methods but RPBE": {"on_each_member's_sign": {"agree": 3, "disagree": 0}, "on_each_pair's_order": {"agree": 3, "disagree": 0}}, "all methods": {"on_each_member's_sign": {"agree": 1, "disagree": 2}, "on_each_pair's_order": {"agree": 2, "disagree": 1}}, "HSE06-D3(BJ) against r²SCAN+rVV10": {"on_each_member's_sign": {"agree": 3, "disagree": 0}, "on_each_pair's_order": {"agree": 3, "disagree": 0}, "mean_difference": 0.05, "mean_absolute_difference_as_percent_of_the_mean_size": 3.1, "mean_absolute_difference_in_changes_between_members_as_percent_of_their_mean_size": 5.4}, "rev-vdW-DF2 against r²SCAN+rVV10": {"on_each_member's_sign": {"agree": 3, "disagree": 0}, "on_each_pair's_order": {"agree": 3, "disagree": 0}, "mean_difference": 0.317, "mean_absolute_difference_as_percent_of_the_mean_size": 19.9, "mean_absolute_difference_in_changes_between_members_as_percent_of_their_mean_size": 19.6}, "ωB97M-V against r²SCAN+rVV10": {"on_each_member's_sign": {"agree": 3, "disagree": 0}, "on_each_pair's_order": {"agree": 3, "disagree": 0}, "mean_difference": 0.0167, "mean_absolute_difference_as_percent_of_the_mean_size": 1.0, "mean_absolute_difference_in_changes_between_members_as_percent_of_their_mean_size": 3.3}, "RPBE against r²SCAN+rVV10": {"on_each_member's_sign": {"agree": 1, "disagree": 2}, "on_each_pair's_order": {"agree": 2, "disagree": 1}, "mean_difference": 1.56, "mean_absolute_difference_as_percent_of_the_mean_size": 97.9, "mean_absolute_difference_in_changes_between_members_as_percent_of_their_mean_size": 93.5}}}, {"quantity": "the reaction energy, in eV", "methods_and_checks": ["Plane-wave PAW DFT on slabs in the DFT code, with no zero-point terms. A learned potential proposed the structures, r²SCAN+rVV10 converged them, and any other method is a single point on those. This sort of step missed our check against measurements. Against 4 measured apparent activation energies, of silanes with silica's OH and of water with Al–CH₃, with zero-point terms added, r²SCAN+rVV10 was off by 0.27 eV on average (31% of their mean size), and too low in 2. On the same structures the error was 0.26 eV (30%) in HSE06-D3(BJ), 0.28 eV (33%) in rev-vdW-DF2, 0.48 eV (56%) in RPBE. Of 5 differences over 0.3 eV between those cases, r²SCAN+rVV10 had the right sign in 3, and was off by 0.45 eV (55%) on average. One reference was measured in supercritical CO₂, and one is our slope through two measured rates. No barrier of a metal precursor, or on a nitride, was checked. As a rough test of energies, one molecule's ligand exchanges in r²SCAN+rVV10 released this share of a whole cycle's measured heat, which includes the film's condensation: 72% for Al₂O₃. RPBE has no dispersion term, so can put a state that dispersion binds, as it does a large adsorbed molecule, far too high. The methods' agreement is therefore also counted without it."], "members": [{"member": "GaMe₂(OiPr) monomer", "note": "Its own record lists a doubt.", "r²SCAN+rVV10": -2.85, "HSE06-D3(BJ)": -2.68, "rev-vdW-DF2": -2.38, "RPBE": -1.08, "ωB97M-V": -2.84}, {"member": "GaMe₂Cl monomer", "note": "Its own record lists a doubt.", "r²SCAN+rVV10": -2.45, "HSE06-D3(BJ)": -2.37, "rev-vdW-DF2": -2.07, "RPBE": -1.22, "ωB97M-V": -2.41}, {"member": "GaMe₃", "r²SCAN+rVV10": -2.07, "HSE06-D3(BJ)": -1.98, "rev-vdW-DF2": -1.78, "RPBE": -0.91, "ωB97M-V": -2.02}], "agreement": {"margin": 0.03, "all methods but RPBE": {"on_each_member's_sign": {"agree": 3, "disagree": 0}, "on_each_pair's_order": {"agree": 3, "disagree": 0}}, "all methods": {"on_each_member's_sign": {"agree": 3, "disagree": 0}, "on_each_pair's_order": {"agree": 2, "disagree": 1}}, "HSE06-D3(BJ) against r²SCAN+rVV10": {"on_each_member's_sign": {"agree": 3, "disagree": 0}, "on_each_pair's_order": {"agree": 3, "disagree": 0}, "mean_difference": 0.113, "mean_absolute_difference_as_percent_of_the_mean_size": 4.6, "mean_absolute_difference_in_changes_between_members_as_percent_of_their_mean_size": 11.5}, "rev-vdW-DF2 against r²SCAN+rVV10": {"on_each_member's_sign": {"agree": 3, "disagree": 0}, "on_each_pair's_order": {"agree": 3, "disagree": 0}, "mean_difference": 0.38, "mean_absolute_difference_as_percent_of_the_mean_size": 15.5, "mean_absolute_difference_in_changes_between_members_as_percent_of_their_mean_size": 23.1}, "ωB97M-V against r²SCAN+rVV10": {"on_each_member's_sign": {"agree": 3, "disagree": 0}, "on_each_pair's_order": {"agree": 3, "disagree": 0}, "mean_difference": 0.0333, "mean_absolute_difference_as_percent_of_the_mean_size": 1.4, "mean_absolute_difference_in_changes_between_members_as_percent_of_their_mean_size": 5.1}, "RPBE against r²SCAN+rVV10": {"on_each_member's_sign": {"agree": 3, "disagree": 0}, "on_each_pair's_order": {"agree": 2, "disagree": 1}, "mean_difference": 1.39, "mean_absolute_difference_as_percent_of_the_mean_size": 56.4, "mean_absolute_difference_in_changes_between_members_as_percent_of_their_mean_size": 78.2}}}]}